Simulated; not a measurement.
{"formula": "Ca2Fe3B5", "space_group": "C2", "property": "Bader charges", "method": {"name": "r²SCAN, with Bader's analysis of the density", "program": "our DFT code", "known_error": "In our tests on over 100 crystals, our DFT code's and VASP's mean charges of an element differed by 0.01 e in the median, and by about 0.3 e at most, in perchlorates, where our DFT code's match a calculation with all the electrons."}, "notes": ["Sites are numbered by element in the order of the structure's list, and are given only where an element's atoms differ by 0.05 e or more.", "A Bader charge is not an oxidation state: in a salt it's usually smaller, and in an alloy it also counts how the atoms share the space.", "Our own script averages the atoms' charges, and gives any maximum of the density on a bond between two like atoms of a non-metal or metalloid to those atoms.", "Electrons between the atoms, as in an electride, count as an atom's unless the density has a maximum there.", "The remaining notes are on the crystal's structure and ground state.", "r²SCAN puts the magnetic metals Cr, Fe and Co too low in energy beside many of their compounds, so one that has been made can seem unstable, most of all where that element is among its competing phases.", "r²SCAN can give a metal moments that are too large, or that the real one lacks, and can choose the wrong order."], "values": {"mean_charges_e": {"Ca": 1.36, "Fe": 0.04, "B": -0.57}, "charges_of_unlike_sites_e": {"Fe1": 0.17, "Fe2": -0.02, "B1": -0.6, "B2": -0.68, "B3": -0.45}, "mean_basin_volumes_Å3": {"Ca": 13.2, "Fe": 12.8, "B": 11.2}}, "structure": {"cell": {"a": 10.017, "b": 3.848, "c": 7.539, "beta": 123.82}, "sites": [["Ca", "4c", 0.1674, 0, 0.7599], ["Fe", "2a", 0, 0.2166, 0], ["Fe", "4c", 0.1351, 0.4874, 0.4065], ["B", "2b", 0, 0.4915, 0.5], ["B", "4c", 0.0282, 0.7186, 0.1241], ["B", "4c", 0.1433, 0.0053, 0.3241]], "relaxed_in": "r²SCAN", "starting_structure": "a calculated one from the Alexandria database"}, "ground_state": {"method": "r²SCAN", "program": "our DFT code", "energy_above_hull_meV_per_atom": 130, "magnetic_order": "antiferromagnetic"}, "run_times": {"this_property": ["Our DFT code, r²SCAN single point with Bader charges (20 atoms, 384 k-points, spin-polarised): 2.5 min on 16 vCPUs (AMD EPYC)."]}}